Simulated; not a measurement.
{"material": "YZn₁₂ on CdZnTe₂(001)", "family": "metallic compounds on III–V and II–VI semiconductors", "design": {"semiconductor": "CdZnTe2", "face": "(001)", "contact": "YZn12"}, "name": "YZn₁₂ on CdZnTe₂(001)", "semiconductor": "CdZnTe2", "semiconductor_face": "(001)", "contact": "YZn12", "contact_structure": "relaxed from COD 1527707", "contact_space_group": "I4/mmm", "spin": "none, so any magnetic order is left out", "terminating_element": null, "segregated_element": null, "method": "Periodic cells of alternating semiconductor and contact, each with two interfaces and its own orientation of the contact, which takes the strain. The learned potential PET-MAD chose each cell's endings and arrangement. Our DFT code then relaxed all but the semiconductor's middle in r²SCAN (PAW, 480 eV). A barrier joins r²SCAN's Fermi level to the bulk's HSE06 band edges through the electrostatic potential in that middle, with spin–orbit coupling in the valence edge. It and the interface energy are means of the cell's two interfaces. The interface energy is against the bulk semiconductor and the strained contact, whose strain energy is the learned potential's, at the chemical potentials given, which are in the middle of any range that is left free, and against the pure element for any added atoms. That with no reservoir has each cell at the potentials that favour it least, of those that the two crystals allow with the difference between the two mixed elements held as given. A relaxation has settled once its forces are under 0.12 eV/Å and the next step promises under 0.03 eV, or once they are under 0.35 eV/Å and two steps have gained under 0.03 eV.", "check_against_measurements": {"summary": "This method failed its comparison with measurements on such contacts. Against 47 published barriers of cleanly laid contacts on III–V crystals, nearly all pure metals and two on an antimony-covered face, it was 0.30 eV off (root mean square), and 0.19 eV too low on average. The difference between two contacts on one crystal was 0.22 eV off, which is worse than the 0.17 eV of predicting none, though the difference between two semiconductors under one metal did beat that. These compounds, the ordered alloys and interface energies are unchecked. So these values are this method's, and aren't known to be a real contact's.", "properties": {}}, "notes": ["every interface is clean and at 0 K; the search lets the outer 3 to 4 Å of each crystal mix, which for a reactive metal can take up most or all of the contact, as that may be only 11 Å thick", "the search is short and can miss the lowest arrangement, and the barriers have no image lowering or band bending", "the k-mesh is shifted to leave out the zone's centre, so states at a band's very edge aren't sampled; a negative barrier means that the Fermi level lies in the band, and its size is rough", "VASP supplied the band edges' small steps from the k-mesh to the true extrema, and the spin–orbit shift", "the two mixed elements' chemical potentials differ as the energies of formation of CdTe and ZnTe do, or as nearly as the contact allows", "CdZnTe₂ is an ordered crystal, which stands for the alloy with equal parts", "a parent compound's calculated gap is 0.2 to 0.4 eV too narrow, so this crystal's is probably narrower than the real alloy's", "the comparison with measurements above has no II–VI crystal; in a separate one, electron barriers on ZnS, ZnTe and CdTe were nearly 0.4 eV too low"], "caution": "Some of these results are doubtful; see the notes after them.", "electron_barrier_eV": 0.2, "hole_barrier_eV": 1.27, "hse06_band_gap_eV": 1.48, "interface_energy_J_per_m2": 0.67, "interface_energy_with_no_reservoir_J_per_m2": 1.56, "values_are": "means over the cells", "cells_without_a_result": 0, "barrier_standard_error_eV": 0.19, "barrier_standard_error_is": "from these cells' scatter", "chemical_potentials_against_the_elements_eV": {"Cd": -0.12, "Zn": -0.12, "Te": -0.99, "Y": -1.42}, "cells": [{"contact_face": "(110)", "contact_strains_percent": [1.2, -6.9], "area_angstrom2": 59.9, "formula": "Cd12Te27Y9Zn61", "electron_barrier_eV": 0.02, "hole_barrier_eV": 1.46, "interface_energy_J_per_m2": 0.66, "rough_electron_barriers_at_the_semiconductors_upper_and_lower_faces_from_the_field_in_its_middle_eV": [0.17, -0.13], "k_mesh": [4, 4, 1], "largest_force_eV_per_angstrom": 0.075, "relaxation_settled": true, "thickest_mixed_layer_angstrom": 1.6, "contact_atoms": 58, "contact_atoms_over_3.6_angstrom_from_the_semiconductors": 42, "structure_from_the_learned_potential": {"lattice_angstrom": [[4.468, 4.468, 0.0], [-8.936, 4.468, 0.0], [2.58, -0.835, 43.163]], "species": ["Zn", "Zn", "Zn", "Zn", "Zn", "Zn", "Zn", "Zn", "Zn", "Zn", "Zn", "Zn", "Y", "Y", "Zn", "Y", "Te", "Te", "Te", "Cd", "Cd", "Cd", "Te", "Te", "Te", "Zn", "Zn", "Zn", "Te", "Te", "Te", "Cd", "Cd", "Cd", "Te", "Te", "Te", "Zn", "Zn", "Zn", "Te", "Te", "Te", "Cd", "Cd", "Cd", "Te", "Te", "Te", "Zn", "Zn", "Zn", "Te", "Te", "Te", "Cd", "Cd", "Cd", "Te", "Te", "Te", "Zn", "Zn", "Te", "Te", "Te", "Y", "Y", "Zn", "Zn", "Zn", "Y", "Zn", "Y", "Zn", "Zn", "Zn", "Zn", "Zn", "Zn", "Zn", "Zn", "Zn", "Zn", "Zn", "Zn", "Zn", "Zn", "Zn", "Zn", "Zn", "Zn", "Zn", "Zn", "Zn", "Y", "Y", "Zn", "Zn", "Zn", "Zn", "Zn", "Zn", "Zn", "Zn", "Zn", "Zn", "Zn", "Zn"], "cartesian_positions_angstrom": [[-1.103, 1.677, -17.917], [-3.363, 2.816, -17.914], [-5.613, 3.888, -17.904], [-7.792, 5.07, -17.906], [-0.967, 5.848, -16.942], [0.964, 3.116, -16.942], [3.513, 3.712, -16.801], [-3.518, 5.251, -16.794], [-2.929, 7.668, -16.174], [-6.014, 5.758, -16.173], [-1.691, 3.397, -16.098], [1.692, 5.565, -16.101], [-4.667, 3.292, -14.821], [0.19, 1.2, -14.821], [0.002, 4.476, -14.717], [-4.473, 6.713, -13.884], [-2.293, 4.6, -12.922], [2.283, 4.365, -12.921], [-6.708, 4.481, -12.696], [-2.233, 2.255, -11.185], [-2.232, 6.65, -10.891], [2.238, 2.32, -10.889], [-0.071, 2.249, -9.348], [-4.396, 2.223, -9.346], [-4.465, 6.704, -9.225], [-4.464, 4.434, -7.798], [0.0, 0.037, -7.798], [0.002, 4.468, -7.82], [-6.702, 4.468, -6.376], [2.234, 4.468, -6.376], [-2.234, 4.468, -6.376], [-2.234, 6.702, -4.653], [-6.702, 6.702, -4.653], [-2.234, 2.234, -4.653], [-4.468, 2.234, -2.929], [-4.468, 6.702, -2.929], [0.0, 2.234, -2.929], [-4.468, 4.468, -1.464], [0.0, 0.0, -1.464], [0.0, 4.468, -1.464], [-6.702, 4.468, 0.0], [2.234, 4.468, 0.0], [-2.234, 4.468, 0.0], [-2.234, 6.702, 1.724], [-6.702, 6.702, 1.724], [-2.234, 2.234, 1.724], [-4.468, 2.234, 3.447], [-4.468, 6.702, 3.447], [0.0, 2.234, 3.447], [-4.468, 4.468, 4.912], [0.0, 0.0, 4.912], [0.0, 4.468, 4.912], [-6.702, 4.468, 6.376], [2.234, 4.468, 6.376], [-2.234, 4.468, 6.376], [-2.195, 6.701, 8.111], [-6.578, 6.702, 8.044], [-2.361, 2.233, 8.075], [0.017, 2.246, 9.63], [-4.429, 6.642, 9.871], [-4.496, 2.242, 9.952], [4.385, 4.544, 10.973], [-0.043, 4.341, 11.093], [-6.718, 4.522, 12.661], [2.326, 4.62, 12.776], [-2.241, 4.248, 12.842], [-4.322, 6.539, 12.964], [-0.204, 6.7, 13.084], [0.042, 0.472, 14.607], [2.468, 3.31, 15.278], [-1.94, 5.916, 15.448], [-1.919, 2.566, 15.599], [0.366, 4.8, 15.623], [-6.275, 4.66, 15.786], [-4.158, 6.971, 15.782], [0.814, 2.546, 16.892], [-4.629, 2.455, 16.981], [-3.509, 4.847, 17.072], [4.094, 4.624, 17.096], [-0.99, 4.457, 17.871], [1.63, 5.106, 17.911], [-5.52, 6.713, 17.982], [-2.823, 7.295, 18.001], [-0.77, 1.994, 18.824], [-5.243, 4.192, 18.836], [-7.493, 5.338, 18.815], [-3.007, 3.106, 18.876], [1.244, 3.361, 19.781], [-3.229, 5.571, 19.829], [-0.522, 6.153, 19.795], [-5.003, 8.424, 19.827], [-1.366, 3.719, 20.659], [-5.842, 5.948, 20.651], [-2.4, 1.334, 20.644], [-6.873, 3.573, 20.647], [0.35, 1.42, 22.046], [-4.123, 3.641, 22.06], [-4.114, 6.996, 22.059], [0.347, 4.752, 22.064], [2.586, 3.648, 22.059], [-1.882, 5.877, 22.078], [-6.864, 3.571, 23.472], [-2.402, 1.34, 23.442], [-5.836, 5.953, 23.443], [-1.376, 3.718, 23.479], [-5.005, 8.418, 24.312], [-0.551, 6.13, 24.334], [1.242, 3.342, 24.316], [-3.219, 5.624, 24.336]]}, "structure_relaxed_in_r2scan": {"lattice_angstrom": [[4.468, 4.468, 0.0], [-8.936, 4.468, 0.0], [2.577, -0.84, 43.175]], "species": ["Zn", "Zn", "Zn", "Zn", "Zn", "Zn", "Zn", "Zn", "Zn", "Zn", "Zn", "Zn", "Y", "Y", "Zn", "Y", "Te", "Te", "Te", "Cd", "Cd", "Cd", "Te", "Te", "Te", "Zn", "Zn", "Zn", "Te", "Te", "Te", "Cd", "Cd", "Cd", "Te", "Te", "Te", "Zn", "Zn", "Zn", "Te", "Te", "Te", "Cd", "Cd", "Cd", "Te", "Te", "Te", "Zn", "Zn", "Zn", "Te", "Te", "Te", "Cd", "Cd", "Cd", "Te", "Te", "Te", "Zn", "Zn", "Te", "Te", "Te", "Y", "Y", "Zn", "Zn", "Zn", "Y", "Zn", "Y", "Zn", "Zn", "Zn", "Zn", "Zn", "Zn", "Zn", "Zn", "Zn", "Zn", "Zn", "Zn", "Zn", "Zn", "Zn", "Zn", "Zn", "Zn", "Zn", "Zn", "Zn", "Y", "Y", "Zn", "Zn", "Zn", "Zn", "Zn", "Zn", "Zn", "Zn", "Zn", "Zn", "Zn", "Zn"], "cartesian_positions_angstrom": [[-1.099, 1.683, -17.947], [-3.367, 2.81, -17.946], [-5.61, 3.888, -17.901], [-7.794, 5.065, -17.905], [-0.969, 5.837, -16.98], [0.973, 3.116, -16.989], [3.543, 3.664, -16.781], [-3.541, 5.293, -16.781], [-2.9, 7.701, -16.148], [-6.04, 5.728, -16.146], [-1.731, 3.402, -16.135], [1.739, 5.545, -16.138], [-4.606, 3.263, -14.854], [0.153, 1.227, -14.846], [0.004, 4.477, -14.813], [-4.464, 6.704, -13.873], [-2.246, 4.578, -12.907], [2.258, 4.358, -12.908], [-6.693, 4.468, -12.706], [-2.232, 2.237, -11.189], [-2.255, 6.64, -10.921], [2.261, 2.302, -10.918], [-0.053, 2.242, -9.338], [-4.41, 2.222, -9.337], [-4.465, 6.699, -9.197], [-4.466, 4.428, -7.822], [-0.001, 0.036, -7.822], [0.0, 4.465, -7.852], [-6.702, 4.468, -6.376], [2.234, 4.468, -6.376], [-2.234, 4.468, -6.376], [-2.234, 6.702, -4.653], [-6.702, 6.702, -4.653], [-2.234, 2.234, -4.653], [-4.468, 2.234, -2.929], [-4.468, 6.702, -2.929], [0.0, 2.234, -2.929], [-4.468, 4.468, -1.464], [0.0, 0.0, -1.464], [0.0, 4.468, -1.464], [-6.702, 4.468, 0.0], [2.234, 4.468, 0.0], [-2.234, 4.468, 0.0], [-2.234, 6.702, 1.724], [-6.702, 6.702, 1.724], [-2.234, 2.234, 1.724], [-4.468, 2.234, 3.447], [-4.468, 6.702, 3.447], [0.0, 2.234, 3.447], [-4.468, 4.468, 4.912], [0.0, 0.0, 4.912], [0.0, 4.468, 4.912], [-6.702, 4.468, 6.376], [2.234, 4.468, 6.376], [-2.234, 4.468, 6.376], [-2.184, 6.7, 8.142], [-6.58, 6.706, 8.066], [-2.362, 2.227, 8.111], [0.025, 2.247, 9.635], [-4.433, 6.663, 9.846], [-4.493, 2.22, 9.942], [4.402, 4.553, 11.013], [-0.08, 4.321, 11.143], [-6.692, 4.527, 12.664], [2.367, 4.66, 12.825], [-2.28, 4.231, 12.766], [-4.308, 6.52, 12.986], [-0.197, 6.646, 13.164], [0.037, 0.434, 14.587], [2.445, 3.226, 15.258], [-1.946, 5.946, 15.511], [-1.848, 2.614, 15.54], [0.39, 4.866, 15.625], [-6.327, 4.665, 15.792], [-4.181, 6.966, 15.793], [0.826, 2.597, 16.974], [-4.603, 2.481, 16.964], [-3.58, 4.843, 17.048], [4.143, 4.625, 17.098], [-1.034, 4.535, 17.852], [1.644, 5.085, 17.895], [-5.512, 6.722, 17.994], [-2.765, 7.242, 17.981], [-0.784, 2.001, 18.816], [-5.252, 4.188, 18.84], [-7.491, 5.332, 18.812], [-3.011, 3.124, 18.872], [1.225, 3.363, 19.765], [-3.268, 5.588, 19.844], [-0.509, 6.153, 19.809], [-4.986, 8.42, 19.832], [-1.365, 3.742, 20.64], [-5.861, 5.96, 20.647], [-2.394, 1.32, 20.627], [-6.874, 3.567, 20.651], [0.341, 1.424, 22.036], [-4.127, 3.638, 22.047], [-4.12, 6.987, 22.059], [0.343, 4.761, 22.061], [2.576, 3.644, 22.045], [-1.886, 5.876, 22.097], [-6.869, 3.556, 23.481], [-2.396, 1.343, 23.416], [-5.847, 5.946, 23.423], [-1.388, 3.739, 23.492], [-5.008, 8.406, 24.286], [-0.529, 6.122, 24.35], [1.231, 3.345, 24.29], [-3.243, 5.625, 24.352]]}}, {"contact_face": "(211)", "contact_strains_percent": [1.1, -6.2], "area_angstrom2": 59.9, "formula": "Cd12Te27Y8Zn60", "electron_barrier_eV": 0.39, "hole_barrier_eV": 1.09, "interface_energy_J_per_m2": 0.67, "rough_electron_barriers_at_the_semiconductors_upper_and_lower_faces_from_the_field_in_its_middle_eV": [0.33, 0.45], "k_mesh": [4, 4, 1], "largest_force_eV_per_angstrom": 0.077, "relaxation_settled": true, "thickest_mixed_layer_angstrom": 0.0, "contact_atoms": 56, "contact_atoms_over_3.6_angstrom_from_the_semiconductors": 46, "structure_from_the_learned_potential": {"lattice_angstrom": [[4.468, 4.468, 0.0], [-8.936, 4.468, 0.0], [0.618, -3.637, 42.826]], "species": ["Zn", "Zn", "Zn", "Zn", "Zn", "Zn", "Zn", "Zn", "Zn", "Zn", "Zn", "Y", "Y", "Y", "Te", "Te", "Te", "Cd", "Cd", "Cd", "Te", "Te", "Te", "Zn", "Zn", "Zn", "Te", "Te", "Te", "Cd", "Cd", "Cd", "Te", "Te", "Te", "Zn", "Zn", "Zn", "Te", "Te", "Te", "Cd", "Cd", "Cd", "Te", "Te", "Te", "Zn", "Zn", "Zn", "Te", "Te", "Te", "Cd", "Cd", "Cd", "Te", "Te", "Te", "Zn", "Zn", "Te", "Zn", "Te", "Te", "Y", "Y", "Zn", "Zn", "Zn", "Zn", "Zn", "Zn", "Zn", "Zn", "Zn", "Zn", "Zn", "Zn", "Y", "Zn", "Zn", "Zn", "Zn", "Zn", "Zn", "Zn", "Zn", "Zn", "Zn", "Zn", "Zn", "Y", "Zn", "Zn", "Zn", "Zn", "Zn", "Zn", "Zn", "Zn", "Zn", "Zn", "Zn", "Zn", "Y", "Zn"], "cartesian_positions_angstrom": [[-5.844, 6.839, -18.236], [-3.512, 7.973, -18.152], [-0.615, 4.588, -17.768], [0.652, 2.124, -17.399], [-6.089, 4.605, -17.005], [1.877, 4.434, -16.968], [-1.764, 2.489, -16.745], [-4.163, 2.236, -16.652], [-4.386, 6.378, -16.27], [-2.03, 6.568, -16.03], [2.298, 2.302, -15.431], [-0.0, 0.147, -15.179], [-0.058, 4.238, -14.812], [-4.434, 4.205, -14.525], [2.299, 4.533, -12.903], [-6.882, 4.473, -12.806], [-2.14, 4.467, -12.63], [2.24, 2.306, -11.12], [-2.25, 6.793, -10.959], [-2.208, 2.151, -10.968], [-4.513, 6.702, -9.314], [0.048, 2.232, -9.311], [-4.463, 2.234, -9.292], [-4.466, 4.472, -7.826], [0.004, -0.001, -7.834], [-0.002, 4.458, -7.827], [-6.702, 4.468, -6.376], [2.234, 4.468, -6.376], [-2.234, 4.468, -6.376], [-2.234, 6.702, -4.653], [-6.702, 6.702, -4.653], [-2.234, 2.234, -4.653], [-4.468, 2.234, -2.929], [-4.468, 6.702, -2.929], [0.0, 2.234, -2.929], [-4.468, 4.468, -1.464], [0.0, 0.0, -1.464], [0.0, 4.468, -1.464], [-6.702, 4.468, 0.0], [2.234, 4.468, 0.0], [-2.234, 4.468, 0.0], [-2.234, 6.702, 1.724], [-6.702, 6.702, 1.724], [-2.234, 2.234, 1.724], [-4.468, 2.234, 3.447], [-4.468, 6.702, 3.447], [0.0, 2.234, 3.447], [-4.468, 4.468, 4.912], [0.0, 0.0, 4.912], [0.0, 4.468, 4.912], [-6.702, 4.468, 6.376], [2.234, 4.468, 6.376], [-2.234, 4.468, 6.376], [-2.285, 6.703, 8.143], [-6.582, 6.692, 8.068], [-2.34, 2.244, 8.044], [-0.007, 2.255, 9.619], [-4.477, 2.315, 9.864], [-4.484, 6.558, 9.97], [4.37, 4.501, 10.907], [0.123, 4.452, 11.031], [-1.988, 4.376, 12.669], [-4.104, 2.746, 12.53], [-7.174, 4.72, 12.85], [2.243, 4.472, 12.745], [-4.468, 6.376, 13.203], [0.36, 2.678, 14.434], [-5.57, 3.137, 14.545], [0.666, 5.874, 14.706], [-1.687, 5.094, 15.308], [-4.221, 4.819, 15.77], [-5.591, 7.479, 15.825], [-6.742, 5.028, 15.911], [-3.164, 7.084, 16.231], [-2.29, 2.688, 16.166], [-0.265, 0.928, 16.77], [-0.455, 3.68, 17.4], [1.732, 4.774, 16.734], [1.674, 2.368, 17.688], [-4.987, 2.408, 17.656], [-2.736, 4.654, 17.776], [-5.121, 5.536, 18.08], [-7.298, 4.424, 18.488], [3.605, 3.785, 18.658], [-2.247, 2.251, 18.838], [-3.277, 6.615, 19.31], [1.087, 4.358, 19.254], [0.072, 1.942, 19.714], [-1.358, 4.96, 20.011], [-3.864, 4.255, 20.028], [-6.0, 3.186, 20.807], [-3.87, 1.85, 20.892], [-6.099, 6.334, 20.901], [-8.316, 4.099, 20.874], [2.745, 4.978, 21.034], [0.585, 3.911, 21.768], [-1.873, 3.134, 21.712], [-3.339, 6.334, 22.088], [0.051, 1.554, 22.454], [-4.204, 3.933, 22.479], [-1.081, 5.675, 22.86], [-6.914, 4.417, 23.187], [3.942, 3.713, 23.184], [1.856, 2.61, 23.812], [-4.812, 5.867, 24.097], [-2.789, 1.228, 24.099], [-0.589, 3.461, 24.077]]}, "structure_relaxed_in_r2scan": {"lattice_angstrom": [[4.468, 4.468, 0.0], [-8.936, 4.468, 0.0], [0.589, -3.609, 42.852]], "species": ["Zn", "Zn", "Zn", "Zn", "Zn", "Zn", "Zn", "Zn", "Zn", "Zn", "Zn", "Y", "Y", "Y", "Te", "Te", "Te", "Cd", "Cd", "Cd", "Te", "Te", "Te", "Zn", "Zn", "Zn", "Te", "Te", "Te", "Cd", "Cd", "Cd", "Te", "Te", "Te", "Zn", "Zn", "Zn", "Te", "Te", "Te", "Cd", "Cd", "Cd", "Te", "Te", "Te", "Zn", "Zn", "Zn", "Te", "Te", "Te", "Cd", "Cd", "Cd", "Te", "Te", "Te", "Zn", "Zn", "Te", "Zn", "Te", "Te", "Y", "Y", "Zn", "Zn", "Zn", "Zn", "Zn", "Zn", "Zn", "Zn", "Zn", "Zn", "Zn", "Zn", "Y", "Zn", "Zn", "Zn", "Zn", "Zn", "Zn", "Zn", "Zn", "Zn", "Zn", "Zn", "Zn", "Y", "Zn", "Zn", "Zn", "Zn", "Zn", "Zn", "Zn", "Zn", "Zn", "Zn", "Zn", "Zn", "Y", "Zn"], "cartesian_positions_angstrom": [[-5.814, 6.887, -18.184], [-3.48, 7.96, -18.178], [-0.595, 4.593, -17.783], [0.681, 2.04, -17.53], [-6.057, 4.603, -17.013], [1.854, 4.443, -16.969], [-1.707, 2.476, -16.806], [-4.12, 2.247, -16.665], [-4.359, 6.354, -16.279], [-2.021, 6.587, -16.108], [2.271, 2.308, -15.524], [-0.024, 0.13, -15.206], [-0.109, 4.229, -14.839], [-4.464, 4.212, -14.522], [2.269, 4.525, -12.885], [-6.905, 4.494, -12.781], [-2.156, 4.476, -12.608], [2.242, 2.312, -11.122], [-2.266, 6.81, -10.973], [-2.217, 2.139, -10.984], [-4.516, 6.706, -9.299], [0.04, 2.237, -9.307], [-4.471, 2.237, -9.291], [-4.467, 4.472, -7.838], [0.003, 0.006, -7.845], [-0.006, 4.46, -7.842], [-6.702, 4.468, -6.376], [2.234, 4.468, -6.376], [-2.234, 4.468, -6.376], [-2.234, 6.702, -4.653], [-6.702, 6.702, -4.653], [-2.234, 2.234, -4.653], [-4.468, 2.234, -2.929], [-4.468, 6.702, -2.929], [0.0, 2.234, -2.929], [-4.468, 4.468, -1.464], [0.0, 0.0, -1.464], [0.0, 4.468, -1.464], [-6.702, 4.468, 0.0], [2.234, 4.468, 0.0], [-2.234, 4.468, 0.0], [-2.234, 6.702, 1.724], [-6.702, 6.702, 1.724], [-2.234, 2.234, 1.724], [-4.468, 2.234, 3.447], [-4.468, 6.702, 3.447], [0.0, 2.234, 3.447], [-4.468, 4.468, 4.912], [0.0, 0.0, 4.912], [0.0, 4.468, 4.912], [-6.702, 4.468, 6.376], [2.234, 4.468, 6.376], [-2.234, 4.468, 6.376], [-2.304, 6.703, 8.155], [-6.604, 6.697, 8.084], [-2.369, 2.241, 8.055], [-0.037, 2.261, 9.605], [-4.494, 2.335, 9.858], [-4.504, 6.567, 9.944], [4.395, 4.505, 10.91], [0.092, 4.457, 11.017], [-1.997, 4.461, 12.686], [-4.064, 2.756, 12.546], [-7.168, 4.716, 12.82], [2.185, 4.515, 12.696], [-4.504, 6.484, 13.278], [0.488, 2.664, 14.504], [-5.621, 3.122, 14.527], [0.669, 5.888, 14.738], [-1.707, 5.054, 15.313], [-4.215, 4.773, 15.731], [-5.607, 7.401, 15.852], [-6.718, 4.94, 16.004], [-3.199, 7.043, 16.292], [-2.234, 2.646, 16.171], [-0.24, 0.873, 16.736], [-0.434, 3.709, 17.36], [1.776, 4.743, 16.745], [1.653, 2.347, 17.704], [-4.978, 2.402, 17.656], [-2.731, 4.625, 17.759], [-5.1, 5.511, 18.04], [-7.291, 4.424, 18.541], [3.609, 3.77, 18.649], [-2.233, 2.227, 18.827], [-3.287, 6.591, 19.305], [1.073, 4.334, 19.264], [0.074, 1.942, 19.739], [-1.358, 4.968, 20.006], [-3.861, 4.238, 20.019], [-6.008, 3.17, 20.76], [-3.864, 1.845, 20.888], [-6.099, 6.327, 20.874], [-8.325, 4.09, 20.87], [2.748, 4.97, 21.02], [0.587, 3.933, 21.814], [-1.877, 3.131, 21.705], [-3.345, 6.308, 22.082], [0.046, 1.562, 22.46], [-4.238, 3.895, 22.479], [-1.076, 5.75, 22.892], [-6.896, 4.394, 23.138], [3.956, 3.7, 23.18], [1.842, 2.618, 23.822], [-4.843, 5.842, 24.065], [-2.787, 1.227, 24.108], [-0.615, 3.475, 24.089]]}}], "notes_on_the_results": {"notes": ["at electron barriers under 0.16 eV the Fermi level is inside r²SCAN's own conduction band, whose electrons may hold the barrier up", "in 1 of its 2 cells the two crystals have mixed, so the interface isn't abrupt: the barrier there is that of the mixed layer found, and not of the contact's own crystal and face, and the interface energy includes the heat of that reaction, as far as this thin cell and short search let it go", "the search could add or remove atoms at the chemical potentials given, as if from a reservoir, and the interface energy includes what that gained; had the two crystals been their only source, with pure elements left over or the alloy's proportions shifted, the same cells would give 1.56 J/m², or less if those elements reacted in turn", "along (001) this ordered alloy is a stack of pure planes, and the search tried only three of each face's four endings, so which parent compound's layer meets the contact, and a surplus of up to a plane, may come from that limit or from only a slight preference"]}, "run_times": ["structure search with the learned potential PET-MAD, 2 runs (107 to 109 atoms): 772 to 855 s each on 16 vCPUs (AMD EPYC).", "r²SCAN relaxation in our DFT code, 2 runs (107 to 109 atoms): 131 to 142 s each on 16 vCPUs (AMD EPYC, Intel Xeon).", "r²SCAN single point in our DFT code (109 atoms): 621 s on 16 vCPUs (AMD EPYC).", "r²SCAN single point in our DFT code (107 atoms): 231 s on 16 vCPUs (AMD EPYC)."]}